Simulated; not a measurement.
{"formula": "CaNi2O3(O2)", "space_group": "Pmmn", "property": "phonon spectrum", "method": {"name": "harmonic phonons by finite displacements in r²SCAN+U", "program": "The DFT code for the forces and phonopy 4.13 for the interpolation, with our own scripts for the force constants and sums", "known_error": "In our tests of r²SCAN on magnetic insulators, mostly with a U, the highest optical frequency at Γ, without any longitudinal shift, was typically 1% from the measured one and at worst 35% (17 crystals), and the entropy, which lacks the spins' part, up to 22% too low (4)."}, "notes": ["The force constants are from frozen waves at 8 distinct wavevectors, on a superlattice that is at least 7 Å across.", "Its magnetic state has less symmetry than its space group, as has any distortion that comes with it, which can split modes, and where it makes two kinds of one named point, the softer is listed.", "On a superlattice under 10 Å across the displacements may be off by 5% or more, since it has few of the long waves on which they rest.", "The sums over the modes are given whether or not the crystal survives to each temperature, and leave out anharmonicity, thermal expansion and the spins' part.", "An instability between the calculated wavevectors could be missed, as could a weak one to a uniform strain.", "The Debye temperature is that of a Debye spectrum with the same mean frequency, and can lie far from the usual one, which rests on the sound waves.", "The dispersion's lines are in the reciprocal axes of the conventional cell, and run from Γ up to the wave that doubles the primitive cell. A point with * is interpolated, which is least sure for the lowest branches, and can make a real mode imaginary. On a superlattice under 10 Å across, a low mode with * can be off by half or more, as one was in our test of HfVGe. The moments make some equivalent directions unlike. Each line is only one of those, and its indices don't say which. Without the LO–TO splitting, its longitudinal modes may be too low at ζ = 0, and any interpolated point is less sure.", "Wavevectors q are in the reciprocal axes of the conventional cell.", "The remaining notes are on the crystal's structure and ground state.", "In our tests on oxides, the gap in r²SCAN with a U missed measured ones by 0.5 eV on average, and was about as often too wide as too narrow.", "r²SCAN+U can choose the wrong magnetic order, or give one to a crystal that really has none."], "caution": "Some of these results are doubtful; see the notes after them.", "values": {"has_imaginary_modes": false, "highest_frequency_cm-1": 837, "optical_frequencies_at_gamma_cm-1": [90, 94, 111, 127, 132, 159, 162, 208, 211, 228, 232, 253, 256, 257, 258, 264, 279, 285, 285, 300, 308, 331, 346, 358, 372, 425, 431, 442, 442, 491, 492, 513, 515, 527, 536, 540, 541, 564, 580, 594, 656, 675, 706, 837, 837], "frequencies_at_zone_boundary_cm-1": {"q = (0, 1/2, 0)": [37, 37, 62, 62, 97, 97, 152, 152, 169, 169, 176, 176, 245, 245, 249, 249, 257, 257, 259, 259, 298, 298, 305, 305, 339, 339, 366, 366, 428, 428, 442, 442, 491, 491, 515, 515, 534, 534, 550, 550, 564, 564, 635, 635, 710, 710, 836, 836], "q = (0, 0, 1/2)": [41, 58, 67, 106, 110, 128, 131, 136, 164, 183, 189, 217, 225, 230, 236, 256, 257, 262, 265, 279, 280, 285, 310, 310, 325, 352, 373, 380, 420, 431, 433, 484, 493, 493, 513, 515, 528, 540, 544, 545, 560, 584, 599, 650, 673, 705, 836, 837], "q = (1/2, 1/2, 1/2)": [78, 78, 90, 90, 139, 139, 169, 169, 198, 199, 213, 214, 258, 258, 277, 278, 300, 300, 308, 308, 311, 312, 327, 328, 361, 363, 367, 367, 405, 405, 406, 406, 514, 515, 537, 538, 553, 554, 566, 568, 579, 581, 607, 607, 684, 684, 833, 833], "q = (0, 1/2, 1/2)": [82, 82, 88, 88, 129, 129, 134, 134, 146, 146, 206, 206, 222, 222, 245, 245, 257, 257, 273, 273, 286, 286, 310, 310, 339, 339, 377, 377, 426, 426, 444, 444, 492, 492, 514, 514, 537, 537, 550, 550, 560, 560, 630, 630, 698, 698, 836, 836], "q = (1/2, 0, 1/2)": [88, 88, 100, 100, 140, 140, 142, 142, 206, 206, 234, 234, 249, 249, 283, 283, 288, 288, 303, 303, 313, 313, 324, 324, 359, 359, 372, 372, 398, 398, 425, 425, 516, 516, 534, 534, 545, 545, 567, 567, 578, 578, 615, 615, 683, 683, 833, 833], "q = (1/2, 0, 0)": [97, 97, 134, 134, 137, 137, 145, 145, 201, 201, 215, 215, 249, 249, 276, 276, 282, 282, 299, 299, 314, 314, 333, 333, 353, 353, 373, 373, 415, 415, 430, 430, 509, 509, 531, 531, 538, 538, 571, 571, 578, 578, 615, 615, 686, 686, 833, 833], "q = (1/2, 1/2, 0)": [99, 99, 117, 117, 142, 143, 145, 145, 213, 214, 214, 215, 240, 240, 276, 277, 280, 281, 299, 300, 312, 313, 346, 346, 359, 360, 365, 365, 407, 407, 427, 427, 508, 509, 521, 523, 558, 558, 569, 572, 578, 580, 607, 607, 687, 687, 833, 833]}, "dispersion_cm-1": {"(ζ, 0, 0)": {"ζ = 0": [0, 0, 0, 90, 94, 111, 127, 132, 159, 162, 208, 211, 228, 232, 253, 256, 257, 258, 264, 279, 285, 285, 300, 308, 331, 346, 358, 372, 425, 431, 442, 442, 491, 492, 513, 515, 527, 536, 540, 541, 564, 580, 594, 656, 675, 706, 837, 837], "ζ = 1/4*": [73, 76, 96, 114, 128, 137, 153, 156, 173, 192, 198, 205, 244, 247, 252, 271, 274, 278, 290, 293, 299, 302, 316, 323, 330, 344, 356, 365, 421, 426, 436, 437, 502, 521, 524, 529, 537, 538, 546, 547, 559, 574, 597, 641, 678, 699, 835, 835], "ζ = 1/2": [97, 97, 134, 134, 137, 137, 145, 145, 201, 201, 215, 215, 249, 249, 276, 276, 282, 282, 299, 299, 314, 314, 333, 333, 353, 353, 373, 373, 415, 415, 430, 430, 509, 509, 531, 531, 538, 538, 571, 571, 578, 578, 615, 615, 686, 686, 833, 833]}, "(0, ζ, 0)": {"ζ = 0": [0, 0, 0, 90, 94, 111, 127, 132, 159, 162, 208, 211, 228, 232, 253, 256, 257, 258, 264, 279, 285, 285, 300, 308, 331, 346, 358, 372, 425, 431, 442, 442, 491, 492, 513, 515, 527, 536, 540, 541, 564, 580, 594, 656, 675, 706, 837, 837], "ζ = 1/4*": [14, 31, 54, 64, 91, 124, 128, 140, 158, 167, 186, 210, 233, 236, 251, 254, 257, 257, 258, 271, 291, 295, 302, 307, 333, 350, 354, 373, 426, 430, 442, 442, 491, 492, 514, 515, 529, 536, 540, 554, 565, 567, 612, 649, 688, 714, 837, 837], "ζ = 1/2": [37, 37, 62, 62, 97, 97, 152, 152, 169, 169, 176, 176, 245, 245, 249, 249, 257, 257, 259, 259, 298, 298, 305, 305, 339, 339, 366, 366, 428, 428, 442, 442, 491, 491, 515, 515, 534, 534, 550, 550, 564, 564, 635, 635, 710, 710, 836, 836]}, "(0, 0, ζ)": {"ζ = 0": [0, 0, 0, 90, 94, 111, 127, 132, 159, 162, 208, 211, 228, 232, 253, 256, 257, 258, 264, 279, 285, 285, 300, 308, 331, 346, 358, 372, 425, 431, 442, 442, 491, 492, 513, 515, 527, 536, 540, 541, 564, 580, 594, 656, 675, 706, 837, 837], "ζ = 1/4*": [29, 38, 79, 90, 110, 122, 127, 128, 148, 161, 208, 216, 227, 231, 247, 257, 257, 259, 265, 274, 285, 287, 305, 310, 327, 348, 367, 377, 422, 431, 437, 463, 492, 492, 513, 515, 527, 538, 542, 545, 562, 582, 596, 652, 674, 706, 836, 837], "ζ = 1/2": [41, 58, 67, 106, 110, 128, 131, 136, 164, 183, 189, 217, 225, 230, 236, 256, 257, 262, 265, 279, 280, 285, 310, 310, 325, 352, 373, 380, 420, 431, 433, 484, 493, 493, 513, 515, 528, 540, 544, 545, 560, 584, 599, 650, 673, 705, 836, 837]}}, "density_of_states": {"bin_width_cm-1": 50, "percent_of_modes": [0, 5, 9, 7, 8, 14, 10, 5, 8, 2, 12, 8, 4, 3, 1, 0, 4]}, "mean_frequency_cm-1": 372, "mean_frequency_by_element_cm-1": {"Ca": 208, "Ni": 288, "O": 439}, "debye_temperature_of_the_mean_frequency_K": 714, "widest_gap_cm-1": 117, "branch_groups": [{"branches": 28, "range_cm-1": [0, 384], "kinetic_energy_percent": {"O": 45, "Ni": 35, "Ca": 20}}, {"branches": 4, "range_cm-1": [398, 484], "kinetic_energy_percent": {"O": 80, "Ni": 14}}, {"branches": 10, "range_cm-1": [491, 584], "kinetic_energy_percent": {"O": 93}}, {"branches": 2, "range_cm-1": [594, 656], "kinetic_energy_percent": {"O": 72, "Ni": 28}}, {"branches": 2, "range_cm-1": [673, 716], "kinetic_energy_percent": {"O": 80, "Ni": 20}}, {"branches": 2, "range_cm-1": [833, 837], "kinetic_energy_percent": {"O": 100}}], "zero_point_energy_meV_per_atom": 69.3, "vibrational_free_energy_meV_per_atom": {"50 K": 69, "100 K": 68, "200 K": 60, "298 K": 45, "600 K": -37, "1000 K": -200}, "vibrational_entropy_J_per_K_mol_atoms": {"50 K": 1.0, "100 K": 4.0, "200 K": 11.4, "298 K": 18.1, "600 K": 32.9, "1000 K": 45.0}, "isochoric_heat_capacity_J_per_K_mol_atoms": {"50 K": 2.3, "100 K": 7.0, "200 K": 14.6, "298 K": 18.8, "600 K": 23.0, "1000 K": 24.2}, "isochoric_specific_heat_at_298_K_J_per_g_K": 0.632, "mean_on_site_force_constant_N_per_m": {"Ca": 127, "Ni": 373, "O": 216}, "rms_displacement_along_one_axis_at_298_K_Å": {"Ca": 0.099, "Ni": 0.071, "O": 0.089}, "rms_displacement_along_one_axis_at_0_K_Å": {"Ca": 0.052, "Ni": 0.038, "O": 0.057}, "rms_displacement_by_axis_at_298_K_Å": {"Ca": {"a": 0.073, "b": 0.126, "c": 0.092}, "Ni": {"a": 0.066, "b": 0.065, "c": 0.081}, "O": {"a": 0.09, "b": 0.084, "c": 0.093}}}, "structure": {"origin_choice": 2, "cell": {"a": 3.633, "b": 10.413, "c": 5.433}, "sites": [["Ca", "2a", 0.25, 0.25, 0.0584], ["Ni", "4e", 0.25, 0.6002, 0.5134], ["O", "2b", 0.25, 0.75, 0.6811], ["O", "4e", 0.25, 0.068, 0.3955], ["O", "4e", 0.25, 0.6792, 0.1881]], "relaxed_in": "r²SCAN+U (U = 2.4 eV on Ni)", "starting_structure": "a calculated one from the Alexandria database"}, "ground_state": {"method": "r²SCAN+U", "program": "dft", "energy_above_hull_meV_per_atom": 124, "magnetic_order": "antiferromagnetic"}, "notes_on_the_results": {"notes": ["No Born charges could be had, so the LO–TO splitting is left out near Γ, and the top of each band of modes may be too low. So may the highest frequency, and any gap between the bands may be too wide or not be real.", "The zone's boundary is listed only where a wave doubles the cell. The softest mode there has 48% of its kinetic energy on Ni, 35% on O and 17% on Ca, and moves the atoms mostly along c.", "The forces are those of its calculated antiferromagnetic order at 0 K."]}, "run_times": {"this_property": ["r²SCAN+U single point, 112 runs (spin-polarised): from 47 s (32 atoms, 128 k-points) to 14 min (64 atoms, 64 k-points) on 16 vCPUs, summing to 5.0 h.", "PBEsol+U single point, 2 runs (32 atoms, 30 k-points, spin-polarised): 24 to 30 s each on 4 vCPUs (AMD EPYC).", "PBEsol+U single point (32 atoms, 240 k-points, spin-polarised): 40 s on 16 vCPUs (AMD EPYC).", "PBEsol+U search for the lowest filling of the orbitals (32 atoms, 9 k-points, spin-polarised, light settings): 2.0 min on 4 vCPUs (AMD EPYC).", "PBEsol+U relaxation (32 atoms, 96 k-points, spin-polarised, 7 steps): 46 s on 16 vCPUs (AMD EPYC).", "PBEsol+U single point with band energies, 3 runs (32 atoms, 240 k-points, spin-polarised): from 59 s (bands at 30 k-points) to 91 s (bands at 171 k-points) on 16 vCPUs (AMD EPYC), summing to 3.6 min.", "phonopy, phonon spectrum and thermal properties from given force constants (16 atoms): 2 s on 4 vCPUs (AMD EPYC).", "phonopy, phonon density of states from given force constants (16 atoms): 2 s on 4 vCPUs (AMD EPYC).", "phonopy, phonon dispersion from given force constants (16 atoms): 1 s on 4 vCPUs (AMD EPYC).", "Together these used 81 vCPU-hours."]}}